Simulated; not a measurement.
{"formula": "C6H16I4N2Pb", "space_group": "P2_1/c", "property": "Bader charges", "method": {"name": "r²SCAN+rVV10, with Bader's analysis of the density", "program": "our DFT code", "known_error": "In our tests on over 100 crystals, our DFT code's and VASP's mean charges of an element differed by 0.01 e in the median, and by about 0.3 e at most, in perchlorates, where our DFT code's match a calculation with all the electrons."}, "notes": ["Sites are numbered by element in the order of the structure's list, and are given only where an element's atoms differ by 0.05 e or more.", "A Bader charge is not an oxidation state: in a salt it's usually smaller, and in an alloy it also counts how the atoms share the space.", "Our own script averages the atoms' charges, and gives any maximum of the density on a bond between two like atoms of a non-metal or metalloid to those atoms.", "The values leave out spin–orbit coupling.", "The remaining notes are on the crystal's structure and ground state.", "Without spin–orbit coupling, the gap in r²SCAN+rVV10 of a halide of Tl or Pb is typically about 10% too narrow.", "With spin–orbit coupling a gap in r²SCAN+rVV10 is usually too narrow, so it needn't be nearer the real one than the gap without."], "caution": "The crystal's structure or ground state is in some doubt; see the notes after the results.", "values": {"mean_charges_e": {"N": -1.13, "H": 0.22, "Pb": 1.02, "C": 0.04, "I": -0.61}, "charges_of_unlike_sites_e": {"H1": 0.46, "H2": 0.46, "H3": 0.46, "H4": 0.07, "H5": 0.07, "H6": 0.09, "H7": 0.07, "H8": 0.07, "C1": 0.24, "C2": -0.06, "C3": -0.07}, "mean_basin_volumes_Å3": {"N": 13.4, "H": 5.5, "Pb": 26.8, "C": 10.6, "I": 53.5}}, "structure": {"cell": {"a": 11.806, "b": 8.945, "c": 8.602, "beta": 109.72}, "sites": [["N", "4e", 0.2418, 0.0369, 0.6758], ["H", "4e", 0.1811, 0.531, 0.0906], ["H", "4e", 0.2182, 0.4565, 0.2809], ["H", "4e", 0.235, 0.1442, 0.6276], ["H", "4e", 0.3014, 0.7476, 0.7065], ["H", "4e", 0.3303, 0.6138, 0.9695], ["H", "4e", 0.4298, 0.0538, 0.8052], ["H", "4e", 0.4899, 0.5865, 0.0904], ["H", "4e", 0.4606, 0.7266, 0.3285], ["Pb", "2a", 0, 0, 0], ["C", "4e", 0.3657, 0.5196, 0.2193], ["C", "4e", 0.3817, 0.6846, 0.2325], ["C", "4e", 0.3989, 0.6015, 0.0898], ["I", "4e", 0.0525, 0.6946, 0.8339], ["I", "4e", 0.2779, 0.0854, 0.0983]], "relaxed_in": "r²SCAN+rVV10", "starting_structure": "a measured one from the Crystallography Open Database"}, "ground_state": {"method": "r²SCAN+rVV10", "program": "our DFT code", "energy_above_hull_meV_per_atom": 134, "magnetic_order": "none"}, "notes_on_the_results": {"notes": ["The basins leave out 2% of the cell, where the density is under 0.001 electrons per bohr³.", "The remaining notes are on the crystal's structure and ground state.", "The ground state's band edges weren't searched for again with spin–orbit coupling, so its gap with that may be too wide."]}, "run_times": {"this_property": ["Our DFT code, r²SCAN+rVV10 single point with Bader charges (58 atoms, 54 k-points): 40 s on 16 vCPUs (AMD EPYC)."]}}